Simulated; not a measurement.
{"formula": "Co14RhIr", "space_group": "P4/mmm", "property": "magnetocrystalline anisotropy and orbital moments", "method": {"name": "r²SCAN with spin–orbit coupling, in the projected form, by second variation, summed by tetrahedra, without the spins' canting", "program": "dft", "known_error": "On 20 ferromagnetic metals in our tests, given their measured structures and orders, it had the measured easy direction for 16 and the anisotropy constant within a factor of two for 10, but another order can reverse its sign. r²SCAN has no unique form for spins that can tilt. On 60 random magnets with small cells, in the DFT code but with smearing, older PAW data and coarser k-meshes, the spin–orbit part in its multicollinear form, which we trust less, differed from the projected form's by a median of 21%, and had the other sign for 6."}, "notes": ["The anisotropy field is 2K/M, the magnetic hardness is √(K/μ₀M²), and the bound on the energy product is for a coercivity as large as that field.", "With so heavy an element, second variation can be a third off a self-consistent result.", "The anisotropy is for 0 K, and includes the dipolar energy. We haven't tested the orbital moments against measurements.", "An element's sites are numbered as they come in the structure.", "The remaining notes are on the crystal's structure and ground state.", "The magnetic orders were compared without spin–orbit coupling, which is strong on Rh and Ir, and can change which is lowest.", "r²SCAN can give a metal moments that are too large, or that the real one lacks, and can choose the wrong order."], "values": {"anisotropy_constant_MJ_per_m3": 0.6, "anisotropy_energy_meV_per_magnetic_atom": 0.049, "easy_axis": "c", "direction_is_clear_of_the_k_point_error": true, "anisotropy_field_T": 0.83, "magnetic_hardness_parameter": 0.48, "bound_on_the_energy_product_kJ_per_m3": 657, "spin_magnetisation_T": 1.83, "orbital_moments_μB": {"spins along c": {"Co1": 0.079, "Co2": 0.078, "Co3": 0.086, "Co4": 0.081, "Co5": 0.081, "Rh": 0.06, "Ir": 0.135}, "spins along a": {"Co1": 0.076, "Co2": 0.073, "Co3": 0.085, "Co4": 0.074, "Co5": 0.082, "Rh": 0.061, "Ir": 0.145}}}, "structure": {"cell": {"a": 5.064, "c": 7.121}, "sites": [["Co", "1a", 0, 0, 0], ["Co", "1c", 0.5, 0.5, 0], ["Co", "2e", 0, 0.5, 0.5], ["Co", "2f", 0, 0.5, 0], ["Co", "8r", 0.2497, 0.2497, 0.2413], ["Rh", "1b", 0, 0, 0.5], ["Ir", "1d", 0.5, 0.5, 0.5]], "relaxed_in": "r²SCAN", "starting_structure": "a calculated one from the Alexandria database"}, "ground_state": {"method": "r²SCAN", "program": "dft", "energy_above_hull_meV_per_atom": null, "magnetic_order": "ferromagnetic"}, "notes_on_the_results": {"notes": ["Spin–orbit coupling is added to the collinear state by second variation. In r²SCAN the spin moments within atomic spheres are Co1 1.95, Co2 1.96, Co3 2.09, Co4 1.99, Co5 2.04, Rh 0.92, Ir 0.81 μB. The magnetic atoms are taken to be those of Co1, Co2, Co3, Co4 and Co5.", "The easy axis is c. Spins at right angles to it, along a, cost 0.049 meV per magnetic atom more, so K = 0.60 MJ/m³, to within about 0.06 from the k-points and how they are summed.", "In meV per magnetic atom, the energy along a less that along c is made of +0.056 from spin–orbit coupling in second variation with smearing, −0.006 from removing the smearing and −0.001 from the dipolar fields between the atoms (without a sample's shape). Half the change in each element's spin–orbit energy is Co −0.004, Rh +0.025, Ir +0.033. That splits what two elements cause together equally between them, and would add up to the first part if second order were exact.", "Orbital moments are means over a site's atoms, projected on orthogonalised (Löwdin) atomic orbitals, in second variation, and positive where parallel to the atom's spin.", "The dipolar part is summed over the spin density of the run without spin–orbit coupling. It leaves out each atom's field on itself, taking an atom to be all the points that lie nearest to it.", "In its projected form, r²SCAN sees the spin density only along the direction that is being tested, so a tilt of the spins away from that direction has no exchange field. Symmetry lets the spins cant when they lie along some of these directions. The projected form leaves out the energy of that canting, which can exceed the whole anisotropy, and reverse its sign.", "The finest k-mesh has 5,832 points. The directions' energies are summed on it by tetrahedra, which have no smearing but converge more slowly with the k-mesh. The density, the spin and orbital moments and the elements' shares have a Gaussian smearing of 0.1 eV. The PAW data and the cutoff, of 627 eV, are the defaults of the DFT code.", "The remaining notes are on the crystal's structure and ground state.", "The energy above the hull isn't given."]}, "run_times": {"this_property": ["r²SCAN single point (16 atoms, 216 k-points, spin-polarised): 40 s on 8 vCPUs (Intel Xeon).", "NumPy and SciPy, dipolar sum over the spin density: 10 s on 8 vCPUs (Intel Xeon).", "r²SCAN single point with force-theorem magnetic anisotropy, continued from the converged state, 2 runs (16 atoms, 216 k-points, spin-polarised): 5.1 min (1,728-point k-mesh for the non-self-consistent bands) and 13 min (5,832-point k-mesh for the non-self-consistent bands) on 8 vCPUs (Intel Xeon).", "Together these used 2.6 vCPU-hours."]}}